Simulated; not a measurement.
{"formula": "NiRhB", "space_group": "F-43m", "property": "optical response and colour of a metal", "method": {"name": "r²SCAN", "program": "dft", "known_error": "In our tests on 21 metals, its reflectance near 633 nm missed the measured one by 4 percentage points in the median, but by 19 to 28 in copper, TiN and AuAl₂, and in an earlier test by 38 in VN."}, "notes": ["The spectrum is that of independent particles, without local fields or spin–orbit coupling. The free electrons' damping isn't calculated, but taken as 0.1 eV. The transitions between bands are smeared by 0.1 eV, and their lifetimes, which would smooth peaks and dips, are left out.", "A reflectance is a flat surface's at normal incidence, and the colour is that of its mirror reflection in daylight. They and ε are means over polarisations. The film is free-standing and has that mean ε, and the sunlight is AM1.5G. The sphere is far smaller than the wavelength, and a value for a range is a mean over photon energy. The dip is the lowest clear local minimum from 390 to 750 nm, and its place is only rough.", "The lowest plasmon is taken as the first energy at which ε₁ rises through zero with an ε₂ under 2, or under 5 if that zero is sharp. The strongest peak of energy loss can lie far higher. Over 8 eV ε₁ often grazes zero, so the plasmon can be many eV wide, and another zero could have counted. Its energy hasn't been tested against measurement."], "values": {"unscreened_plasma_energy_of_free_electrons_eV": 7.17, "lowest_plasmon_eV": 8.92, "interband_onset_eV": null, "reflectance_percent": {"450 nm": 47, "550 nm": 55, "633 nm": 67, "650 nm": 67}, "permittivity_at_633_nm": {"ε1": -11, "ε2": 18}, "dip_in_reflectance": {"wavelength_nm": 400, "reflectance_percent": 39}, "interband_ε2": {"0.5 eV": 28, "0.75 eV": 22, "1 eV": 19, "1.25 eV": 22, "1.5 eV": 22, "2 eV": 16, "3 eV": 9.6, "5 eV": 10}, "plasmonic_quality_−ε1/ε2_at_633_nm": 0.62, "colour_CIELAB": {"L*": 80, "a*": 3, "b*": 9, "C*": 9}, "sunlight_absorbed_by_an_opaque_piece_percent": 35, "daylight_through_a_10_nm_film_percent": 29, "absorption_of_a_small_sphere_in_water_um2_per_um3": {"400 to 700 nm": 20, "700 to 1350 nm": 5.0}, "mean_interband_ε2_from_800_to_2500_nm": 22}, "structure": {"cell": {"a": 5.032}, "sites": [["Ni", "4a", 0, 0, 0], ["Rh", "4b", 0.5, 0.5, 0.5], ["B", "4c", 0.25, 0.25, 0.25]], "relaxed_in": "r²SCAN", "starting_structure": "a calculated one from the Alexandria database"}, "ground_state": {"method": "r²SCAN", "program": "dft", "energy_above_hull_meV_per_atom": 39, "magnetic_order": "none"}, "notes_on_the_results": {"notes": ["The mean ε₁ first rises through zero at 3.01 eV, but with an ε₂ of 9.8 that is too damped to count as a plasmon. The lowest zero that is sharp, or has little loss, is the plasmon at 8.92 eV.", "Up to 8 eV, the mean ε₂ of the transitions between bands has local peaks of 28 at 0.6 eV, 23 at 1.4 eV and 14 at 4.0 eV. It is already over 1 at 0.3 eV, the lowest energy that is looked at, so no onset is given. A clear window, in which it stays under 1 just above the plasmon, is looked for only where the plasmon lies under 5 eV.", "The absorption of a small sphere of it in water has no strong, clear peak between 0.5 and 5 eV, but rises to 51 μm² per μm³ by 5 eV. The sphere's plasmon needs ε₁ near −3.5 and a small ε₂."]}, "run_times": {"this_property": ["r²SCAN single point with independent-particle optics (3 atoms, 12×12×12 k-mesh, 42 bands, k·p interpolation between the k-points): 15 s on 4 vCPUs (AMD EPYC)."]}}